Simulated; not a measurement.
{"formula": "V3PdN", "space_group": "Cmcm", "property": "Bader charges", "method": {"name": "r²SCAN, with Bader's analysis of the density", "program": "our DFT code", "known_error": "In our tests on over 100 crystals, our DFT code's and VASP's mean charges of an element differed by 0.01 e in the median, and by about 0.3 e at most, in perchlorates, where our DFT code's match a calculation with all the electrons."}, "notes": ["Sites are numbered by element in the order of the structure's list, and are given only where an element's atoms differ by 0.05 e or more.", "A Bader charge is not an oxidation state: in a salt it's usually smaller, and in an alloy it also counts how the atoms share the space.", "Our own script averages the atoms' charges, and gives any maximum of the density on a bond between two like atoms of a non-metal or metalloid to those atoms.", "Electrons between the atoms, as in an electride, count as an atom's unless the density has a maximum there.", "The remaining notes are on the crystal's structure and ground state.", "r²SCAN can give a metal moments that are too large, or that the real one lacks, and can choose the wrong order."], "caution": "The crystal's structure or ground state is in some doubt; see the notes after the results.", "structure": {"cell": {"a": 2.821, "b": 10.401, "c": 8.234}, "sites": [["V", "4c", 0, 0.0231, 0.25], ["V", "8f", 0, 0.3733, 0.0282], ["Pd", "4c", 0, 0.7498, 0.25], ["N", "4a", 0, 0, 0]], "relaxed_in": "r²SCAN", "starting_structure": "a calculated one from the Alexandria database"}, "values": {"mean_charges_e": {"V": 1.06, "Pd": -1.38, "N": -1.79}, "charges_of_unlike_sites_e": {"V1": 0.89, "V2": 1.14}, "mean_basin_volumes_Å3": {"V": 10.4, "Pd": 19.6, "N": 9.6}}, "ground_state": {"method": "r²SCAN", "program": "our DFT code", "energy_above_hull_meV_per_atom": 100, "magnetic_order": "antiferromagnetic"}, "notes_on_the_results": {"notes": ["The remaining notes are on the crystal's structure and ground state.", "In its magnetic order, a distortion strains the crystal by up to 0.4% and shifts atoms by up to 0.02 Å, which is averaged out in the structure that is given."]}, "run_times": {"this_property": ["Our DFT code, r²SCAN single point with Bader charges (20 atoms, 400 k-points, spin-polarised): 4.6 min on 16 vCPUs (Intel Xeon)."]}}